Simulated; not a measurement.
{"formula": "Cu", "space_group": "Fm-3m", "property": "the elastic constants, and the bulk, shear and Young's moduli", "method": {"name": "small strains, starting from the crystal as relaxed in revPBE+D3", "program": "our DFT code", "run_in": "revPBE+D3", "as_run": ["Our DFT code strained the relaxed crystal, in revPBE+D3."], "in_general": "The cell is strained slightly along each independent direction, its atoms are relaxed, and the elastic constants are read from the stresses, in the ground state's own method and magnetic order. The moduli are Hill's means for a dense polycrystal at 0 K. They say how a perfect crystal gives at first, and nothing of when it yields or breaks. Our DFT code, VASP or ABINIT gives the forces and stresses, and our own scripts fit the constants to them. Outside our DFT code they also relax the atoms, and they correct VASP's stress for its cutoff."}, "notes": ["Our DFT code strained the relaxed crystal, in revPBE+D3."], "caution": "Some of these results are doubtful; see the notes after them.", "values": {"bulk_modulus_in_GPa": 180, "shear_modulus_in_GPa": 71, "Young's_modulus_in_GPa": 189}, "structure": {"cell": {"a": 3.529}, "sites": [["Cu", "4a", 0, 0, 0]], "relaxed_in": "revPBE+D3", "starting_structure": "a measured one from the Crystallography Open Database"}, "notes_on_the_results": {"notes": ["Elastic constants in GPa (atoms relaxed under strains of about 2%): C₁₁ = 227, C₁₂ = 157, C₄₄ = 114.", "A polycrystal, by Hill's mean: bulk modulus 180 GPa, shear modulus 71.3 GPa, Young's modulus 189 GPa, Poisson's ratio 0.33. The crystal is so anisotropic that the mean is only a rough guide, since Reuss's and Voigt's bounds put the shear modulus between 60.3 and 82.4 GPa."]}, "run_times": {"this_calculation": ["Our DFT code, revPBE+D3 relaxation in a fixed cell for the elastic constants, 2 runs (1 atom, 33×33×33 k-mesh, 1 step): 8 to 10 s each on 4 vCPUs (AMD EPYC)."]}}